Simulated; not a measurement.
{"formula": "Ag2SnSe3", "space_group": "Imm2", "property": "point defect", "of": {"defect": "Cr on Sn's site"}, "method": {"name": "r²SCAN+rVV10 supercell at one k-point, searched from several starting structures in PBEsol, corrected for its size, and set against HSE06's band edges", "program": "VASP 6.6.1, with our DFT code for the band edges and the permittivity, and pydefect 0.10.1 for the correction", "known_error": "Twenty-nine levels of Ti to Cu, nearly all in tetrahedral semiconductors, were 0.2 eV from measured ones on average, but both in gaps of over 3.5 eV were 0.8 too high; formation energies were 0.5 eV off for Schottky and Frenkel pairs, nearly all in halides, and a like calculation of neutral oxygen vacancies was 0.8 eV off; those tests had no host whose gap r²SCAN closes."}, "notes": ["Charges from +2 to −2 were calculated, in a supercell of 48 atoms whose images lie 10.4 Å apart. There, at one mean-value k-point, away from Γ, VASP relaxed 25 defect structures with PBEsol, and then, with r²SCAN+rVV10, the best at each charge that the defect held. A relaxation stops, often at its first step in the second functional, once it is predicted to gain under 4 meV more in the first or 8 meV in the second, and that gain is counted. One that runs out of steps may have up to 50 meV left. The size correction (after Kumagai and Oba) uses a static permittivity of 10.0 to 13.0 by axis, from our DFT code's perturbation theory with r²SCAN. That functional gives this crystal next to no gap, so the permittivity is a rough one, from a coarse k-mesh that avoids the points of high symmetry, and with the response to a field in HSE06.", "Where Cr has a partly filled d or f shell, its levels are less sure, since r²SCAN misplaces such a shell.", "The values leave out spin–orbit coupling.", "The remaining notes are on the crystal's structure and ground state.", "r²SCAN+rVV10 puts Cu's and Ag's filled d levels too high, so such a compound's gap is typically 0.6 to 1.1 eV too narrow, and can close."], "caution": "Some of these results are doubtful; see the notes after them.", "values": {"host_band_gap_eV": 0.11, "stable_charges": [0], "transition_levels": [], "formation_energy_with_fermi_level_at_valence_band_top_eV": {"+1": 1.74, "0": 1.32, "-1": 1.67}, "formation_energy_with_fermi_level_in_mid_gap_eV": 1.32, "growth_for_these_energies": {"favours_the_defect": "most", "chemical_potentials_from_elements_at_0_K_eV": {"Cr": -2.24, "Sn": -1.24}, "in_equilibrium_with": ["the phases into which the crystal would decompose, in its place", "solid Ag₈SnSe₆ from the Materials Project", "solid AgSe₂ (structure by analogy)", "solid AgCrSnSe₄ from the Materials Project"]}, "unpaired_electrons": {"0": 2}}, "structure": {"cell": {"a": 4.216, "b": 12.638, "c": 6.156}, "sites": [["Ag", "4d", 0, 0.3357, 0], ["Sn", "2a", 0, 0, 0.0338], ["Se", "2b", 0, 0.5, 0.2707], ["Se", "4d", 0, 0.1679, 0.2512]], "relaxed_in": "r²SCAN+rVV10", "starting_structure": "a calculated one from the Open Quantum Materials Database"}, "ground_state": {"method": "r²SCAN+rVV10", "program": "our DFT code", "energy_above_hull_meV_per_atom": 34, "magnetic_order": "none"}, "notes_on_the_results": {"notes": ["Aligned by the mean electrostatic potential, HSE06's valence-band top lies 0.35 eV below r²SCAN+rVV10's, and its conduction-band bottom 0.19 eV below r²SCAN+rVV10's, whose bands overlap by 0.05 eV with the supercell's settings. Since its bands meet or nearly do, r²SCAN+rVV10's edges needn't be the same states as HSE06's, so whatever rests on them is rough. Unless it is said below, a deep level stays put while those edges move, so its depth changes by that edge's shift.", "The defect is neutral at every Fermi level, with no level in the gap. No positive state was found to be stable in the gap (though the crossing (+1/0) lies only 0.42 eV inside the valence band). No negative state was found to be stable in the gap (though the crossing (0/−1) lies only 0.25 eV inside the conduction band).", "At a charge of 0, with two unpaired electrons and 76% of the atoms' spin on one Cr, it has 4 Se at 2.33 to 2.45 Å, where Sn had 4 Se at 2.51 to 2.66 Å.", "These energies put the crystal 34 meV per atom above its competing phases of other formulas, so it is taken as level with them, which narrows the chemical potentials' range or fixes them.", "With the Fermi level at the valence-band top, the formation energy is 2.75 eV at a charge of +2 and 2.68 eV at −2. By these runs those charges are never stable, and in a larger cell the defect may not keep them.", "At a charge of +1, where it isn't stable, the last carriers may be the band's own, which only so small a cell holds near the defect. Only the nearest neighbours are listed, so longer bonds may be left out.", "The remaining notes are on the crystal's structure and ground state.", "Another structure of this formula, one built by analogy in space group Cc, lies 16 meV per atom below the crystal."]}, "run_times": {"this_property": ["Our DFT code, r²SCAN single point, 2 runs (6 atoms): 8 s (72 k-points) and 24 s (540 k-points) on 4 vCPUs (AMD EPYC).", "Our DFT code, r²SCAN single point with band energies, 2 runs (6 atoms, 320 k-points): 13 s (bands at 210 k-points) and 27 s (bands at 711 k-points) on 16 vCPUs (AMD EPYC).", "Our DFT code, r²SCAN single point with band energies, 3 runs (6 atoms): from 12 s (135 k-points, bands at 4 k-points) to 23 s (320 k-points, bands at 36 k-points) on 4 vCPUs (AMD EPYC), summing to 56 s.", "Our DFT code, HSE06 single point with band energies, 3 runs (6 atoms, 135 k-points): from 2.1 min (bands at 5 k-points) to 2.4 min (bands at 7 k-points) on 16 vCPUs (AMD EPYC), summing to 6.8 min.", "Our DFT code, HSE06 single point (6 atoms, 135 k-points): 65 s on 16 vCPUs (AMD EPYC).", "Our DFT code, r²SCAN DFPT permittivity and Born charges with their ground state, stopped by an error (6 atoms, 48 k-points): 80 s on 16 vCPUs (AMD EPYC).", "Our DFT code, HSE06 DFPT permittivity and Born charges with their ground state (6 atoms, 48 k-points): 24 min on 16 vCPUs (AMD EPYC).", "Our DFT code, r²SCAN DFPT Γ-point phonons with their ground state (6 atoms, 48 k-points): 8.5 min on 4 vCPUs (AMD EPYC).", "pydefect, finite-size charge corrections, 22 runs: 2 to 3 s each on 4 vCPUs, summing to 50 s.", "Its runs, timed or not, include those on the perfect crystal, and any on an element, but not those behind its hull of competing phases."]}}